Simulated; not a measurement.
{"formula": "BaAu2Ga3", "space_group": "C2/m", "property": "electric field gradients and quadrupole couplings", "method": {"name": "r²SCAN", "program": "dft", "known_error": "These runs use's own PAW data, which differ from the ground state's."}, "notes": ["The gradients are for atoms at rest. Vzz is the tensor's principal value of largest size. A coupling is the size of eQVzz/h, for the isotope's tabulated quadrupole moment Q (Stone, IAEA, INDC(NDS)-0833, 2021). A site's number counts its element's sites in the structure's order.", "Spin–orbit coupling is left out, which can move the gradients at and beside Au. In our tests it moved some heavy elements' by next to nothing, and Bi's in Bi₂Se₃ by over half."], "caution": "Some of these results are doubtful; see the notes after them.", "structure": {"cell": {"a": 16.164, "b": 4.479, "c": 8.13, "beta": 112.18}, "sites": [["Ba", "4i", 0.1476, 0, 0.0867], ["Au", "4i", 0.1712, 0, 0.6184], ["Au", "4i", 0.4851, 0, 0.8116], ["Ga", "4i", 0.0094, 0, 0.3491], ["Ga", "4i", 0.3221, 0, 0.5619], ["Ga", "4i", 0.3727, 0, 0.2655]], "relaxed_in": "r²SCAN", "starting_structure": "a calculated one from the Alexandria database"}, "values": {"sites": {"Ba": {"Vzz_1e21_V_per_m2": 3.35, "asymmetry": 0.02, "isotope": "137Ba", "quadrupole_coupling_size_MHz": 19.1, "highest_NQR_line_MHz": 9.57}, "Au1": {"Vzz_1e21_V_per_m2": 12.9, "asymmetry": 0.77, "Vzz_axis": "at 78° to its shortest bond (to Ga)", "isotope": "197Au", "quadrupole_coupling_size_MHz": 170, "highest_NQR_line_MHz": 93.2}, "Au2": {"Vzz_1e21_V_per_m2": -4.01, "asymmetry": 0.06, "Vzz_axis": "along a (towards a neighbouring Ga)", "isotope": "197Au", "quadrupole_coupling_size_MHz": 53.1, "highest_NQR_line_MHz": 26.5}, "Ga1": {"Vzz_1e21_V_per_m2": -5.77, "asymmetry": 0.87, "isotope": "69Ga", "quadrupole_coupling_size_MHz": 23.9, "highest_NQR_line_MHz": 13.4}, "Ga2": {"Vzz_1e21_V_per_m2": -2.07, "asymmetry": 0.79, "isotope": "69Ga", "quadrupole_coupling_size_MHz": 8.56, "highest_NQR_line_MHz": 4.71}, "Ga3": {"Vzz_1e21_V_per_m2": 10.6, "asymmetry": 0.25, "isotope": "69Ga", "quadrupole_coupling_size_MHz": 43.7, "highest_NQR_line_MHz": 22.1}}}, "ground_state": {"method": "r²SCAN", "program": "dft", "energy_above_hull_meV_per_atom": 61, "magnetic_order": "none"}, "notes_on_the_results": {"notes": ["At Au2, a coarser mesh of k-points changes the gradient by 8%.", "By Löwdin's projections in the DFT code, Au1's d orbitals hold 9.54 electrons, and dxy + dx²−y² − (dxz + dyz)/2 − dz² is −0.06, with z along the axis of Vzz; Au2's d orbitals hold 9.59 electrons, and dxy + dx²−y² − (dxz + dyz)/2 − dz² is +0.03, with z along the axis of Vzz. These counts move charge from anions to cations, so they compare only between sites with like neighbours, and to about 0.03 electron. A positive imbalance makes Vzz more positive, but uneven p orbitals, which aren't counted, often outweigh it.", "The gradient at Au1 and Au2 is less sure than the known error says. Those of linear gold(I) were 11 to 38% too small, and those of square-planar gold(III) up to 1.9 mm/s off, most of all where the measured one is near zero.", "At Ba, Ga1, Ga2 and Ga3, a coarser mesh of k-points may change the gradient by up to a quarter, or by 0.04 × 10²¹ V/m² where it is small.", "Where the asymmetry is near 1, Vzz's sign and axis say little."]}, "run_times": {"this_property": ["r²SCAN single point with electric field gradients (12 atoms, 768 k-points): 41 s on 16 vCPUs (Intel Xeon).", "r²SCAN single point with electric field gradients on a coarser k-mesh as a check (12 atoms, 384 k-points): 61 s on 4 vCPUs (Intel Xeon).", "r²SCAN single point (12 atoms, 384 k-points): 31 s on 16 vCPUs (AMD EPYC).", "Together these used 23 vCPU-minutes."]}}